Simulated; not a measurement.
{"formula": "Bi7Nb3O18", "space_group": "P1", "property": "point defect", "of": {"defect": "interstitial Bi"}, "method": {"name": "HSE06 supercell at one k-point, with the atoms held where r²SCAN left them after a search in PBEsol, and corrected for its size", "program": "VASP 6.6.1, with our DFT code for the band gap and the permittivities, and pydefect 0.10.1 for the correction", "known_error": "This sort of defect wasn't checked systematically, but donors' levels deeper than 0.1 eV were 0.3 eV from measured ones on average, and anion vacancies' 0.5 eV."}, "notes": ["Charges from +3 to +1 were calculated, in a supercell of 112 atoms whose images lie 10.1 Å apart. There, at one mean-value k-point, away from Γ, VASP relaxed twelve defect structures with PBEsol, and then, with r²SCAN, the best at each charge that the defect held. A relaxation stops, often at its first step in the second functional, once it is predicted to gain under 4 meV more in the first or 8 meV in the second, and that gain is counted. One that runs out of steps may have up to 50 meV left. The size correction (after Kumagai and Oba) uses a static permittivity of 44 to 188 by axis.", "VASP then ran HSE06 on four of the defect's structures and on the perfect cell, with the atoms held. Those are the states that were stable in r²SCAN or might become so, and the hybrid hasn't tested any other charge. The valence-band top is the perfect cell's highest level, moved by r²SCAN's step from its k-point to the true top, and the gap of 3.3 eV is HSE06's by our DFT code. These values leave out spin–orbit coupling, which hardly changes the ground state's gap.", "The search stops at a charge of +3, though the defect has more electrons to lose. So a level may be missing where the Fermi level is low.", "Only its likeliest places were calculated, so a lower one may have been missed. Only the nearest neighbours are listed, so longer bonds may be left out.", "In such a compound of Bi and Nb, HSE06's gap may be too wide as well as too narrow, and the levels' depths err with it."], "caution": "Some of these results are doubtful; see the notes after them.", "values": {"host_band_gap_eV": 3.25, "stable_charges": null, "transition_levels": [{"charges": "+3/+1", "above_valence_band_eV": 2.8, "below_conduction_band_eV": 0.46}, {"charges": "+1/0", "above_valence_band_eV": null, "below_conduction_band_eV": null}]}, "structure": {"cell": {"a": 6.668, "b": 7.623, "c": 16.656, "alpha": 103.24, "beta": 94.14, "gamma": 89.88}, "sites": [["Bi", "1a", 0, 0, 0], ["Bi", "1a", 0.0015, 0.4763, 0.9748], ["Bi", "1a", 0.1232, 0.5371, 0.6171], ["Bi", "1a", 0.1406, 0.034, 0.585], ["Bi", "1a", 0.2925, 0.9032, 0.7952], ["Bi", "1a", 0.3558, 0.3866, 0.7932], ["Bi", "1a", 0.4653, 0.7543, 0.0148], ["Bi", "1a", 0.4717, 0.2506, 0.0156], ["Bi", "1a", 0.6207, 0.8027, 0.6151], ["Bi", "1a", 0.6341, 0.2884, 0.5858], ["Bi", "1a", 0.6558, 0.0942, 0.1995], ["Bi", "1a", 0.7116, 0.5876, 0.1878], ["Bi", "1a", 0.9094, 0.7052, 0.4107], ["Bi", "1a", 0.9807, 0.2176, 0.4032], ["Nb", "1a", 0.1827, 0.8373, 0.1869], ["Nb", "1a", 0.1871, 0.3336, 0.1899], ["Nb", "1a", 0.4289, 0.4612, 0.4153], ["Nb", "1a", 0.4283, 0.9552, 0.409], ["Nb", "1a", 0.828, 0.6408, 0.7931], ["Nb", "1a", 0.832, 0.1337, 0.7889], ["O", "1a", 0.1171, 0.5028, 0.4337], ["O", "1a", 0.1224, 0.9274, 0.4429], ["O", "1a", 0.1278, 0.5774, 0.7581], ["O", "1a", 0.1327, 0.1736, 0.7752], ["O", "1a", 0.1322, 0.5953, 0.1989], ["O", "1a", 0.1592, 0.312, 0.0578], ["O", "1a", 0.1628, 0.7367, 0.0595], ["O", "1a", 0.2405, 0.0745, 0.1568], ["O", "1a", 0.2865, 0.8257, 0.6622], ["O", "1a", 0.3016, 0.9282, 0.2965], ["O", "1a", 0.3054, 0.9779, 0.9635], ["O", "1a", 0.3088, 0.3613, 0.2959], ["O", "1a", 0.3125, 0.4678, 0.9316], ["O", "1a", 0.3326, 0.3179, 0.644], ["O", "1a", 0.3511, 0.217, 0.4355], ["O", "1a", 0.4593, 0.9723, 0.5348], ["O", "1a", 0.4656, 0.6941, 0.39], ["O", "1a", 0.4696, 0.562, 0.5333], ["O", "1a", 0.4891, 0.3628, 0.1545], ["O", "1a", 0.4911, 0.7858, 0.1557], ["O", "1a", 0.5519, 0.0939, 0.8005], ["O", "1a", 0.5569, 0.6995, 0.7945], ["O", "1a", 0.6403, 0.0342, 0.0708], ["O", "1a", 0.6926, 1.0045, 0.3986], ["O", "1a", 0.6964, 0.3936, 0.3994], ["O", "1a", 0.7347, 0.5231, 0.0625], ["O", "1a", 0.7759, 0.1363, 0.6702], ["O", "1a", 0.7879, 0.5348, 0.6638], ["O", "1a", 0.8018, 0.4079, 0.8187], ["O", "1a", 0.8816, 0.7772, 0.5374], ["O", "1a", 0.8963, 0.8797, 0.7609], ["O", "1a", 0.9068, 0.1592, 0.9102], ["O", "1a", 0.9094, 0.8968, 0.1963], ["O", "1a", 0.9101, 0.2941, 0.2004], ["O", "1a", 0.9254, 0.7499, 0.9043], ["O", "1a", 0.9693, 0.2602, 0.5312]], "relaxed_in": "r²SCAN", "starting_structure": "a guess, made by putting other elements into another crystal's structure, and relaxing or resizing it with learned potentials"}, "ground_state": {"method": "r²SCAN", "program": "our DFT code", "energy_above_hull_meV_per_atom": 1, "magnetic_order": "none"}, "notes_on_the_results": {"notes": ["The study in r²SCAN has these doubts. No charge more negative than +1 was calculated. The defect may rearrange again to take more carriers, so which of those are stable isn't known. The hybrid ran only on its structures, so a level beside a charge of 0 isn't settled here either.", "As the Fermi level rises through the gap, the defect's charge seems to go from +3 to +1, then 0. (+3/+1) lies 2.80 eV above the valence-band top and 0.46 eV below the conduction-band bottom. It takes more than one electron at once (negative U), and there the charge +2 lies 0.17 eV higher. (+1/0) isn't settled: at a charge of 0, its electron might trap itself in so polar a crystal, and no distortion that would trap it was calculated. It isn't known whether the defect can turn negative.", "Counting from the valence-band top, the study from r²SCAN's energies, in the same gap, has (+3/+1) at 2.76 eV; (+1/0) not settled. Not all of that study's levels are settled.", "At a charge of +3, it has 5 O at 2.19 to 2.58 Å. At a charge of +1, it has 4 O at 2.23 to 2.61 Å.", "The remaining notes are on the crystal's structure and ground state.", "Without spin–orbit coupling, a wide gap in r²SCAN of an oxide of Bi is typically within about 10% of the measured edge of absorption."]}, "run_times": {"this_property": ["Our DFT code, r²SCAN single point (56 atoms, 12 k-points): 19 s on 16 vCPUs (AMD EPYC).", "Our DFT code, HSE06 single point with band energies (56 atoms, 12 k-points, bands at 2 k-points): 11 min on 32 vCPUs (AMD EPYC).", "Our DFT code, r²SCAN single point with band energies (56 atoms, 32 k-points, bands at 4 k-points): 67 s on 16 vCPUs (Intel Xeon).", "Our DFT code, r²SCAN DFPT Γ-point phonons, permittivity and Born charges with their ground state (56 atoms, 24 k-points, further k-points of its own for the field's response): 92 min on 16 vCPUs (AMD EPYC).", "pydefect, finite-size charge corrections, 23 runs: 2 to 10 s each on 4 vCPUs, summing to 85 s.", "Its runs, timed or not, include those on the perfect crystal, and the semilocal search for the defect's structures."]}}